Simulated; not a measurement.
{"formula": "SnNb2O6", "space_group": "C2/c", "property": "an insulator's gap by self-consistent GW, with excitons in the screening", "method": {"name": "QSGW with the vertex, starting from the crystal as relaxed in r²SCAN", "program": "VASP 6.6.1; our DFT code", "as_run": ["QSGW with the vertex, by VASP on top of our DFT code's G₀W₀, on the structure that r²SCAN relaxed in our DFT code, without spin–orbit coupling or phonons. Starting from HSE06, the levels and orbitals are iterated in both G and the screening, first plainly and then with the attraction between electrons and holes in the screening."], "by_quantity": ["band gap, least direct gap: QSGW with the vertex"], "in_general": "Quasiparticle self-consistent GW, with a vertex that adds the attraction between electrons and holes to its screening, and so removes most of plain QSGW's excess. A like method missed measured gaps by 0.3 eV on average over 101 crystals (Großmann and colleagues, 2025). Spin–orbit coupling and phonons, which both narrow gaps, are left out. Our DFT code calculates the first step and VASP the further cycles. Our own scripts extrapolate the first step in plane waves and k-points, add the cycles' change, corrected for their coarse mesh, and interpolate onto denser bands.", "caveats": ["The vertex's step is from 6 k-points, with 60 filled bands and 27 empty ones. The numerical error is about ±0.27 eV, its largest part from the vertex's bands and cycles."]}, "notes": ["QSGW with the vertex, by VASP on top of our DFT code's G₀W₀, on the structure that r²SCAN relaxed in our DFT code, without spin–orbit coupling or phonons. Starting from HSE06, the levels and orbitals are iterated in both G and the screening, first plainly and then with the attraction between electrons and holes in the screening.", "The attraction between electrons and holes makes the electrons screen more strongly, and that is what narrows the gap."], "values": {"band_gap_by_QSGW_with_the_vertex_in_eV": 3.31, "least_direct_gap_by_QSGW_with_the_vertex_in_eV": 3.47}, "structure": {"cell": {"a": 17.168, "b": 4.892, "c": 5.586, "beta": 91.4}, "sites": [["Sn", "4e", 0, 0.2273, 0.25], ["Nb", "8f", 0.1699, 0.2407, 0.6749], ["O", "8f", 0.0729, 0.0804, 0.5931], ["O", "8f", 0.1435, 0.4605, 0.9267], ["O", "8f", 0.2192, 0.0607, 0.3508]], "relaxed_in": "r²SCAN", "starting_structure": "a measured one from the Crystallography Open Database"}, "notes_on_the_results": {"notes": ["Band gap by QSGW with the vertex: 3.31 eV, indirect, from the zone-boundary point k = (1, 0, 0) to a point near k = (0.98, 0.27, −0.14). The least direct gap is 3.47 eV, at the zone-boundary point k = (1, 0, 0). Here k is in the reciprocal axes of the conventional cell.", "Between the two edge states HSE06 gives a gap of 2.51 eV, one step of GW from it gives 3.30, QSGW gives 3.50 and QSGW with the vertex gives 3.31.", "Spin–orbit coupling changes r²SCAN's gap by under 0.02 eV, which isn't included."], "on_the_method": {"uncertainty_of_the_calculation": {"band gap": "0.27 eV"}}}, "run_times": {"this_calculation": ["Our DFT code, G₀W₀@HSE06 quasiparticle energies with their ground state, 2 runs (18 atoms, 609 bands, 100 eV screening cutoff): 28 s (15 k-points) and 39 s (25 k-points) on 16 vCPUs (Intel Xeon).", "Our DFT code, G₀W₀@r²SCAN quasiparticle energies with their ground state, 2 runs (18 atoms, 2×2×2 k-mesh): 25 s (609 bands, 100 eV screening cutoff) and 49 s (657 bands, 105 eV screening cutoff) on 4 vCPUs (AMD EPYC).", "Our DFT code, G₀W₀@r²SCAN quasiparticle energies with their ground state (18 atoms, 2×2×2 k-mesh, 1,213 bands, 165 eV screening cutoff): 33 s on 16 vCPUs (AMD EPYC).", "Our DFT code, G₀W₀@r²SCAN quasiparticle energies with their ground state (18 atoms, 2×2×2 k-mesh, 2,316 bands, 260 eV screening cutoff): 63 s on 60 vCPUs (AMD EPYC).", "Our DFT code, r²SCAN single point with band energies, 3 runs (18 atoms, 36 k-points): from 5 s to 9 s (both of those: bands at 3 k-points) on 4 vCPUs (AMD EPYC), summing to 22 s.", "Our DFT code, r²SCAN+SOC single point with band energies (18 atoms, 36 k-points, with a search for the band edges over many further k-points): 14 s on 16 vCPUs (AMD EPYC)."]}}